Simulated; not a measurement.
{"series": "On HfF₄(-111), one Hf atom takes one hfac after another", "what_changes": "their number", "about": "These values are gathered from the members' own records, and the series may have further members that aren't given here. A pair of members is compared in the methods that have both. The methods disagree on it if two put it in opposite orders, each by more than any stated margin, and it's otherwise too close to tell if one is within that margin. Signs are counted likewise. A percentage is null where the mean size is within the margin. Agreement between methods doesn't show that they're right.", "quantities": [{"quantity": "the energy to take up the last ligand from its acid, in eV", "methods_and_checks": ["A model of a step in thermal atomic layer etching. Materials and reagents are varied systematically, so this pair needn't be a known or workable etch. Each value is the energy of its equation's right side less the left, so a large positive one is a very unfavourable step. What isn't in square brackets is a gas. Each gas is the one written molecule, though some would condense or form dimers, as those of Al and Ga do strongly. Plane-wave PAW DFT, with no zero-point terms. Learned potentials proposed the structures, r²SCAN+rVV10 converged them, and any other method is a single point on those. RPBE has no dispersion term, so can put a state that dispersion binds, as it does a large adsorbed molecule, far too high. This sort missed our check against the temperatures at which chlorosilanes and TiCl₄ begin to etch fluoride powders, which tests only an order. Over 17 cases, the energy of an atom's whole removal from one flat face in r²SCAN+rVV10 put 28 of 38 like pairs (74%) in the measured order, where the mark was 75% and chance gives 50%. Those cases rest on seven slabs, and no other ligand or sort of surface was tested. With two or more ligands on the atom, one search alone can miss a far lower form. "], "members": [{"member": "1", "note": "[surface] + Hhfac → [Hf with 1 hfac] + HF. hfac is hexafluoroacetylacetonate. This slab ends otherwise than ZrF₄'s of the same face, with two terminal F on the site for one, so their difference isn't the element's.", "r²SCAN+rVV10": -0.62, "HSE06-D3(BJ)": -0.47, "rev-vdW-DF2": -0.32, "RPBE": 0.65, "ωB97M-V": -0.64}, {"member": "2", "note": "[Hf with 1 hfac] + Hhfac → [Hf with 2 hfac] + HF. hfac is hexafluoroacetylacetonate. This slab ends otherwise than ZrF₄'s of the same face, with two terminal F on the site for one, so their difference isn't the element's.", "r²SCAN+rVV10": -0.4, "HSE06-D3(BJ)": -0.32, "rev-vdW-DF2": -0.2, "RPBE": 0.67, "ωB97M-V": -0.48}, {"member": "3", "note": "[Hf with 2 hfac] + Hhfac → [Hf with 3 hfac] + HF. hfac is hexafluoroacetylacetonate. By a learned potential, the surface with 3 hfac on its Hf atom and 3 F fewer is metastable by about 0.5 eV. This slab ends otherwise than ZrF₄'s of the same face, with two terminal F on the site for one, so their difference isn't the element's.", "r²SCAN+rVV10": 0.09, "HSE06-D3(BJ)": 0.58, "rev-vdW-DF2": 0.58, "ωB97M-V": 0.1}, {"member": "4", "note": "[Hf with 3 hfac] + Hhfac → [Hf with 4 hfac] + HF. With 4 hfac, the Hf atom has moved 4.3 Å from its site, and is already partly removed. hfac is hexafluoroacetylacetonate. By a learned potential, the surface with 4 hfac on its Hf atom and 4 F fewer is metastable by about 1.0 eV. This slab ends otherwise than ZrF₄'s of the same face, with two terminal F on the site for one, so their difference isn't the element's.", "r²SCAN+rVV10": 1.58, "HSE06-D3(BJ)": 1.38, "rev-vdW-DF2": 1.08, "RPBE": -0.05, "ωB97M-V": 1.49}]}, {"quantity": "the energy for the atom to leave with its ligands, in eV", "methods_and_checks": ["A model of a step in thermal atomic layer etching. Materials and reagents are varied systematically, so this pair needn't be a known or workable etch. Each value is the energy of its equation's right side less the left, so a large positive one is a very unfavourable step. What isn't in square brackets is a gas. Each gas is the one written molecule, though some would condense or form dimers, as those of Al and Ga do strongly. Plane-wave PAW DFT, with no zero-point terms. Learned potentials proposed the structures, r²SCAN+rVV10 converged them, and any other method is a single point on those. RPBE has no dispersion term, so can put a state that dispersion binds, as it does a large adsorbed molecule, far too high. This sort missed our check against the temperatures at which chlorosilanes and TiCl₄ begin to etch fluoride powders, which tests only an order. Over 17 cases, the energy of an atom's whole removal from one flat face in r²SCAN+rVV10 put 28 of 38 like pairs (74%) in the measured order, where the mark was 75% and chance gives 50%. Those cases rest on seven slabs, and no other ligand or sort of surface was tested. With two or more ligands on the atom, one search alone can miss a far lower form. "], "members": [{"member": "1", "note": "[Hf with 1 hfac] → [vacancy] + HfF₃(hfac). This slab ends otherwise than ZrF₄'s of the same face, with two terminal F on the site for one, so their difference isn't the element's.", "r²SCAN+rVV10": 3.45, "HSE06-D3(BJ)": 3.15, "rev-vdW-DF2": 2.66, "RPBE": 0.72, "ωB97M-V": 3.42}, {"member": "2", "note": "[Hf with 2 hfac] → [vacancy] + HfF₂(hfac)₂. This slab ends otherwise than ZrF₄'s of the same face, with two terminal F on the site for one, so their difference isn't the element's.", "r²SCAN+rVV10": 3.45, "HSE06-D3(BJ)": 3.14, "rev-vdW-DF2": 2.57, "RPBE": 0.17, "ωB97M-V": 3.43}, {"member": "3", "note": "[Hf with 3 hfac] → [vacancy] + HfF(hfac)₃. By a learned potential, the surface with 3 hfac on its Hf atom and 3 F fewer is metastable by about 0.5 eV. This slab ends otherwise than ZrF₄'s of the same face, with two terminal F on the site for one, so their difference isn't the element's.", "r²SCAN+rVV10": 3.28, "HSE06-D3(BJ)": 2.55, "rev-vdW-DF2": 2.03, "ωB97M-V": 3.2}, {"member": "4", "note": "[Hf with 4 hfac] → [vacancy] + Hf(hfac)₄. With 4 hfac, the Hf atom has moved 4.3 Å from its site, and is already partly removed. By a learned potential, the surface with 4 hfac on its Hf atom and 4 F fewer is metastable by about 1.0 eV. This slab ends otherwise than ZrF₄'s of the same face, with two terminal F on the site for one, so their difference isn't the element's.", "r²SCAN+rVV10": 1.58, "HSE06-D3(BJ)": 1.1, "rev-vdW-DF2": 0.91, "RPBE": -1.44, "ωB97M-V": 1.5}]}, {"quantity": "the energy of the whole removal from this site, in eV", "methods_and_checks": ["A model of a step in thermal atomic layer etching. Materials and reagents are varied systematically, so this pair needn't be a known or workable etch. Each value is the energy of its equation's right side less the left, so a large positive one is a very unfavourable step. What isn't in square brackets is a gas. Each gas is the one written molecule, though some would condense or form dimers, as those of Al and Ga do strongly. Plane-wave PAW DFT, with no zero-point terms. Learned potentials proposed the structures, r²SCAN+rVV10 converged them, and any other method is a single point on those. RPBE has no dispersion term, so can put a state that dispersion binds, as it does a large adsorbed molecule, far too high. This sort missed our check against the temperatures at which chlorosilanes and TiCl₄ begin to etch fluoride powders, which tests only an order. Over 17 cases, the energy of an atom's whole removal from one flat face in r²SCAN+rVV10 put 28 of 38 like pairs (74%) in the measured order, where the mark was 75% and chance gives 50%. Those cases rest on seven slabs, and no other ligand or sort of surface was tested. With two or more ligands on the atom, one search alone can miss a far lower form. "], "members": [{"member": "1", "note": "[surface] + Hhfac → [vacancy] + HfF₃(hfac) + HF. This slab ends otherwise than ZrF₄'s of the same face, with two terminal F on the site for one, so their difference isn't the element's.", "r²SCAN+rVV10": 2.83, "HSE06-D3(BJ)": 2.68, "rev-vdW-DF2": 2.34, "RPBE": 1.36, "ωB97M-V": 2.77}, {"member": "2", "note": "[surface] + 2 Hhfac → [vacancy] + HfF₂(hfac)₂ + 2 HF. This slab ends otherwise than ZrF₄'s of the same face, with two terminal F on the site for one, so their difference isn't the element's.", "r²SCAN+rVV10": 2.43, "HSE06-D3(BJ)": 2.35, "rev-vdW-DF2": 2.05, "RPBE": 1.49, "ωB97M-V": 2.32}, {"member": "3", "note": "[surface] + 3 Hhfac → [vacancy] + HfF(hfac)₃ + 3 HF. This slab ends otherwise than ZrF₄'s of the same face, with two terminal F on the site for one, so their difference isn't the element's.", "r²SCAN+rVV10": 2.35, "HSE06-D3(BJ)": 2.33, "rev-vdW-DF2": 2.09, "ωB97M-V": 2.19}, {"member": "4", "note": "[surface] + 4 Hhfac → [vacancy] + Hf(hfac)₄ + 4 HF. This slab ends otherwise than ZrF₄'s of the same face, with two terminal F on the site for one, so their difference isn't the element's.", "r²SCAN+rVV10": 2.23, "HSE06-D3(BJ)": 2.27, "rev-vdW-DF2": 2.05, "RPBE": 2.47}]}, {"quantity": "the energy of the whole removal from the bulk crystal, in eV", "methods_and_checks": ["A model of a step in thermal atomic layer etching. Materials and reagents are varied systematically, so this pair needn't be a known or workable etch. Each value is the energy of its equation's right side less the left, so a large positive one is a very unfavourable step. What isn't in square brackets is a gas. Each gas is the one written molecule, though some would condense or form dimers, as those of Al and Ga do strongly. Plane-wave PAW DFT, with no zero-point terms. Learned potentials proposed the structures, r²SCAN+rVV10 converged them, and any other method is a single point on those. RPBE has no dispersion term, so can put a state that dispersion binds, as it does a large adsorbed molecule, far too high. This sort missed our check against the temperatures at which chlorosilanes and TiCl₄ begin to etch fluoride powders, which tests only an order. Over 17 cases, the energy of an atom's whole removal from one flat face in r²SCAN+rVV10 put 28 of 38 like pairs (74%) in the measured order, where the mark was 75% and chance gives 50%. Those cases rest on seven slabs, and no other ligand or sort of surface was tested. With two or more ligands on the atom, one search alone can miss a far lower form. "], "members": [{"member": "1", "note": "[Hf's share of the crystal] + Hhfac → HfF₃(hfac) + HF.", "r²SCAN+rVV10": 2.59, "HSE06-D3(BJ)": 2.27, "rev-vdW-DF2": 1.96, "RPBE": 0.69, "ωB97M-V": 2.6}, {"member": "2", "note": "[Hf's share of the crystal] + 2 Hhfac → HfF₂(hfac)₂ + 2 HF.", "r²SCAN+rVV10": 2.2, "HSE06-D3(BJ)": 1.94, "rev-vdW-DF2": 1.68, "RPBE": 0.81, "ωB97M-V": 2.14}, {"member": "3", "note": "[Hf's share of the crystal] + 3 Hhfac → HfF(hfac)₃ + 3 HF.", "r²SCAN+rVV10": 2.12, "HSE06-D3(BJ)": 1.92, "rev-vdW-DF2": 1.72, "RPBE": 1.31, "ωB97M-V": 2.01}, {"member": "4", "note": "[Hf's share of the crystal] + 4 Hhfac → Hf(hfac)₄ + 4 HF.", "r²SCAN+rVV10": 2.0, "HSE06-D3(BJ)": 1.85, "rev-vdW-DF2": 1.68, "RPBE": 1.79, "ωB97M-V": 1.8}], "agreement": {"margin": 0.03, "all methods but RPBE": {"on_each_member's_sign": {"agree": 4, "disagree": 0}, "on_each_pair's_order": {"agree": 4, "disagree": 1, "too_close_to_tell": 1}}, "all methods": {"on_each_member's_sign": {"agree": 4, "disagree": 0}, "on_each_pair's_order": {"agree": 0, "disagree": 6}}, "HSE06-D3(BJ) against r²SCAN+rVV10": {"on_each_member's_sign": {"agree": 4, "disagree": 0}, "on_each_pair's_order": {"agree": 5, "disagree": 0, "too_close_to_tell": 1}, "mean_difference": -0.233, "mean_absolute_difference_as_percent_of_the_mean_size": 10.4, "mean_absolute_difference_in_changes_between_members_as_percent_of_their_mean_size": 30.8}, "rev-vdW-DF2 against r²SCAN+rVV10": {"on_each_member's_sign": {"agree": 4, "disagree": 0}, "on_each_pair's_order": {"agree": 4, "disagree": 1, "too_close_to_tell": 1}, "mean_difference": -0.468, "mean_absolute_difference_as_percent_of_the_mean_size": 21.0, "mean_absolute_difference_in_changes_between_members_as_percent_of_their_mean_size": 56.8}, "ωB97M-V against r²SCAN+rVV10": {"on_each_member's_sign": {"agree": 4, "disagree": 0}, "on_each_pair's_order": {"agree": 6, "disagree": 0}, "mean_difference": -0.09, "mean_absolute_difference_as_percent_of_the_mean_size": 4.3, "mean_absolute_difference_in_changes_between_members_as_percent_of_their_mean_size": 36.8}, "RPBE against r²SCAN+rVV10": {"on_each_member's_sign": {"agree": 4, "disagree": 0}, "on_each_pair's_order": {"agree": 0, "disagree": 6}, "mean_difference": -1.08, "mean_absolute_difference_as_percent_of_the_mean_size": 48.4, "mean_absolute_difference_in_changes_between_members_as_percent_of_their_mean_size": 305.4}}}]}